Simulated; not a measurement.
{"formula": "AuIrS2", "space_group": "R-3m", "property": "Mössbauer parameters", "of": {"nucleus": "197Au"}, "method": {"name": "r²SCAN", "program": "dft", "known_error": "Those of linear gold(I) were 11 to 38% too small, and those of square-planar gold(III) up to 1.9 mm/s off, most of all where the measured one is near zero."}, "notes": ["Spin–orbit coupling is left out, which can move the gradients at and beside Au and Ir. In our tests it moved some heavy elements' by next to nothing, and Bi's in Bi₂Se₃ by over half.", "The line was fitted to shifts from −1.47 to +2.45 mm/s, so one outside that range may be further off.", "The remaining notes are on the crystal's structure and ground state.", "The gap in r²SCAN is typically 20 to 30% too narrow, by our tests."], "values": {"sites": {"Au": {"isomer_shift_mm_per_s": null, "quadrupole_splitting_mm_per_s": -5.22, "Vzz_1e21_V_per_m2": -49.3, "asymmetry": 0, "Vzz_axis": "along c (towards a neighbouring S)"}}}, "structure": {"cell": {"a": 3.582, "c": 20.759}, "sites": [["Au", "3a", 0, 0, 0], ["Ir", "3b", 0, 0, 0.5], ["S", "6c", 0, 0, 0.1109]], "relaxed_in": "r²SCAN", "starting_structure": "a calculated one from the Open Quantum Materials Database"}, "ground_state": {"method": "r²SCAN", "program": "dft", "energy_above_hull_meV_per_atom": 0, "magnetic_order": "none"}, "notes_on_the_results": {"notes": ["The parameters are for atoms at rest. Velocities are for the γ ray of 77.3 keV. The splitting has the sign of eQVzz, for the ground level's tabulated quadrupole moment Q of +547 mb (Stone, IAEA, INDC(NDS)-0833, 2021).", "At Au the isomer shift comes out as +2.71 mm/s.", "By Löwdin's projections in the DFT code, Au's d orbitals hold 9.67 electrons, and dxy + dx²−y² − (dxz + dyz)/2 − dz² is +0.26, with z along the axis of Vzz. These counts move charge from anions to cations, so they compare only between sites with like neighbours, and to about 0.03 electron. A positive imbalance makes Vzz more positive, but uneven p orbitals, which aren't counted, often outweigh it.", "The isomer shift is against a source in Pt, from the density at the nucleus by a straight line that is fitted to the measured shifts of 12 sites. It misses those by nearly a fifth of their range, so the shift isn't given as a value."]}, "run_times": {"this_property": ["r²SCAN single point with electric field gradients (4 atoms, 578 k-points): 9 s on 4 vCPUs (Intel Xeon).", "r²SCAN single point (4 atoms, 578 k-points): 5 s on 4 vCPUs (AMD EPYC).", "Together these used 56 vCPU-seconds."]}}